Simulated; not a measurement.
{"formula": "Mn2ZnAs2", "space_group": "C2", "property": "relaxed structure and ground state", "method": {"name": "r²SCAN", "program": "dft", "in_general": "The crystal is relaxed with density functional theory in a plane-wave PAW code, using r²SCAN, a meta-GGA functional, with spin. DFT starts from a learned potential's guess (PET-MAD or PET-OMat) where that lies near the starting structure, and from the starting structure too where the guess goes far. A few collinear magnetic orders are tried wherever a moment survives, and the relaxation keeps the starting symmetry unless such an order lowers it. All this is at 0 K, for perfectly ordered crystals, without zero-point energy, spin–orbit coupling, a Hubbard U or long-range dispersion forces.", "caveats": ["This follows a structure of 1991, with all the Zn in octahedra. The real crystal may have Zn and Mn mixed."]}, "structure": {"cell": {"a": 6.626, "b": 4.449, "c": 6.719, "beta": 100.05}, "sites": [["Mn", "4c", 0.1672, 0, 0.3729], ["Zn", "2a", 0, 0.2421, 0], ["As", "4c", 0.2207, 0.013, 0.7603]], "relaxed_in": "r²SCAN", "starting_structure": "a calculated one from the Materials Project", "before_relaxation": {"space_group": "P-3m1", "cell": {"a": 3.958, "c": 6.418}, "sites": [["Mn", "2d", "1/3", "2/3", 0.3775], ["Zn", "1a", 0, 0, 0], ["As", "2d", "1/3", "2/3", 0.7563]]}}, "values": {"volume_Å3_per_atom": 19.5, "density_g_per_cm3": 5.54, "formation_energy_eV_per_atom": -0.313, "cohesive_energy_eV_per_atom": 3.05, "band_gap_eV": 0.62, "least_direct_gap_eV": 0.71, "magnetic_order": "antiferromagnetic", "net_spin_moment_μB_per_formula_unit": 0.0, "largest_atomic_spin_moment_μB": 3.95}, "notes_on_the_results": {"notes": ["Relaxed Mn₂ZnAs₂: space group C2, 5 atoms in the primitive cell, 19.50 Å³ per atom, 5.54 g/cm³", "The crystal began in space group P-3m1 with 5 atoms in the primitive cell, and lost some of that symmetry.", "Neighbours: Mn has 4 As (1 at 2.51, 2 at 2.57 and 1 at 2.61 Å), 1 Zn at 2.77 Å and 3 Mn (2 at 2.90 and 1 at 3.03 Å) [MnAs₄ tetrahedron, angles 101 to 121°]. Zn has 4 As (2 at 2.54 and 2 at 2.57 Å) and 2 Mn at 2.77 Å [ZnAs₄, with angles of 99, 103, 123 and 133°]. As has 4 Mn (1 at 2.51, 2 at 2.57 and 1 at 2.61 Å) and 2 Zn at 2.54 and 2.57 Å. The shortest Zn–Zn distance is 3.99 Å.", "Formation energy: −0.313 eV per atom, from antiferromagnetic δ-Mn (space group Im-3m, lower in r²SCAN than its usual form), hcp Zn (space group P6_3/mmc) and black As (space group Cmce, not its usual form).", "Magnetism: antiferromagnetic, with no net moment. Spins are opposed in all of the Mn–Mn pairs at 2.90 Å and in none at 3.03 Å. The moments within atomic spheres, whose radii are about 0.4 of each atom's shortest bond and so grow with it, are Mn ±3.95 μB.", "This is the lowest state found from 19 collinear starts. On one structure from earlier in the search, far from the final one, rougher runs with fewer k-points give the states these energies in meV per Mn, by the share of Mn–Mn pairs that are opposed: this order (2/3 at 2.95 Å, none at 5.11 Å and 1/3 at 5.50 Å), −343; all at 2.95 Å, all at 5.11 Å and all at 5.50 Å, −331; 2/3 at 2.95 Å, none at 5.11 Å and 2/3 at 5.50 Å, −327; 2/3 at 2.95 Å, 1/3 at 5.11 Å and 1/3 at 5.50 Å, −318; parallel, 0. With each relaxed and with the full k-points, this state lies 350 meV per Mn below parallel spins. The list leaves out further states, from −310 up. In the list, the state at 0 is a metal.", "Parallel spins gain 170 meV per Mn by a distortion that changes the crystal's symmetry, to which an opposed order led, and the comparison allows for that.", "Band gap (r²SCAN): 0.62 eV, indirect. The least direct gap is 0.71 eV. That is in the zone of the magnetic cell, which is twice as large as the crystal's primitive cell and folds its bands."]}, "run_times": {"this_calculation": ["The learned potential PET-OMat, first guess at the structure, which DFT may not use (5 atoms): 8 s on 4 vCPUs (AMD EPYC).", "r²SCAN single point, 10 runs (spin-polarised): from 11 s (5 atoms, 144 k-points) to 28 s (5 atoms, 384 k-points, light settings) on 4 vCPUs, summing to 2.9 min.", "r²SCAN single point, 22 runs (spin-polarised): from 9 s (10 atoms, 288 k-points, light settings) to 66 s (20 atoms, 256 k-points) on 16 vCPUs, summing to 7.6 min.", "r²SCAN relaxation, 13 runs (spin-polarised): from 4 s (5 atoms, 450 k-points, 2 steps) to 83 s (20 atoms, 105 k-points, 7 steps) on 16 vCPUs, summing to 5.9 min.", "r²SCAN single point with band energies, 3 runs (10 atoms, 225 k-points, spin-polarised): from 11 s (bands at 52 k-points) to 93 s (bands at 196 k-points) on 16 vCPUs, summing to 2.4 min.", "Together these used 4.5 vCPU-hours."]}}